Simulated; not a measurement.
{"formula": "Eu5Rh2", "space_group": "C2/c", "property": "orbital make-up of the electronic states", "method": {"name": "r²SCAN, with Löwdin's projections of the states", "program": "our DFT code", "known_error": "In our tests on 61 crystals, our DFT code and VASP agreed within 0.05 eV on a centre and 1 point on a share nine times in ten, but another choice of orbitals often changes a share by 10 to 60% of itself, and typically moves a centre by 0.1 eV, or by 0.3 for an early metal's d and 0.7 for a metal's p."}, "notes": ["Our DFT code projects the states on free atoms' orbitals, made orthogonal by Löwdin's method, and our own script averages over energy, so counts and shares are approximate.", "A shell's centre is the mean energy of the middle 80% of its filled states, over all its element's atoms, and its marks are the means around their 10% and 90% points. Its count includes its share of the bonds, so a formally empty shell has one too.", "Energies are from the Fermi level, and states are counted down to −12 eV, or −17 for Eu 5d. A shell may have gaps between its marks, so its centre is a mean and needn't be a level. Weight in a distant band can pull a mark far out, and the centre too.", "Densities of states are of both spins, and are converged to about 5%, except beside narrow peaks and in dips. Those at the Fermi level are averaged over about 0.1 eV, so beside a steep edge they take in its tail.", "The rest of the states lies in shells that aren't named, such as most elements' outer s, or in no orbital, as between the atoms. Most metals' empty p shells aren't projected on, so their neighbours' counts and shares take in part of that weight.", "The d shell of Eu is wide enough to take in part of the neighbours' states, so its weight in the filled states and at the Fermi level can be too high.", "These states are calculated without spin–orbit coupling, which would split Eu 4f.", "The remaining notes are on the crystal's structure and ground state.", "r²SCAN puts Eu's filled 4f levels too high, which narrows the gap of a compound of divalent Eu or closes it, and its volume can be 5% too small.", "r²SCAN can choose the wrong magnetic order in a metal."], "structure": {"cell": {"a": 16.431, "b": 6.641, "c": 7.616, "beta": 96.94}, "sites": [["Eu", "4e", 0, 0.0757, 0.25], ["Eu", "8f", 0.0908, 0.3892, 0.918], ["Eu", "8f", 0.2165, 0.0811, 0.3181], ["Rh", "8f", 0.1106, 0.2123, 0.5805]], "relaxed_in": "r²SCAN", "starting_structure": "a calculated one from the Open Quantum Materials Database"}, "values": {"filled_shells": {"Eu 5d": {"electrons_per_atom": 1.5, "centre_eV": -1.6, "lower_mark_eV": -2.6, "upper_mark_eV": -0.3}, "Eu 4f": {"electrons_per_atom": 6.8, "centre_eV": -0.38, "lower_mark_eV": -0.6, "upper_mark_eV": -0.2}, "Rh 4d": {"electrons_per_atom": 8.4, "centre_eV": -2.08, "lower_mark_eV": -2.5, "upper_mark_eV": -1.5}}, "states_at_the_fermi_level_per_eV_per_atom": 0.87, "mean_states_per_eV_per_atom_in_ranges_from_the_fermi_level": {"−1.5 to 0 eV": 3.75, "−0.3 to 0 eV": 4.88, "0 to 0.3 eV": 0.78, "0 to 1.5 eV": 0.9}, "shares_at_the_fermi_level_percent": {"Eu 4f": 42, "Eu 5d": 35, "Rh 4d": 10, "the rest": 13}, "states_at_the_fermi_level_per_eV_per_atom_of_its_element": {"Eu 5d": 0.43, "Eu 4f": 0.51, "Rh 4d": 0.3}}, "ground_state": {"method": "r²SCAN", "program": "our DFT code", "energy_above_hull_meV_per_atom": 0, "magnetic_order": "ferromagnetic"}, "notes_on_the_results": {"notes": ["Within 1.5 eV of the Fermi level the density of states, per eV and atom and averaged over about 0.1 eV, is highest (14.19) at −0.40 eV. It stays above half of that from −0.53 to −0.23 eV. Within 1.5 eV of the Fermi level it is lowest (0.37) at −0.90 eV."]}, "run_times": {"this_property": ["Our DFT code, r²SCAN single point with density of states (14 atoms, 180 k-points, 1,089-point k-mesh for the density of states, spin-polarised): 8.4 min on 16 vCPUs (AMD EPYC)."]}}